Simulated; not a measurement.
{"formula": "C8H24Cl4N2Pd", "space_group": "P4_2/mnm", "property": "effective masses", "method": {"name": "r²SCAN+rVV10 without spin–orbit coupling or phonons, as the bare bands' conductivity masses, averaged over each edge's carriers at 300 K", "program": "The DFT code and BoltzTraP2 26.3.1"}, "notes": ["A carrier's mass is the harmonic mean over directions.", "The distance to the next band is the least at one k-point, among the states within 0.1 eV of the edge.", "A density-of-states mass gives the effective density of states at 300 K, and can lie under the conductivity mass where a band isn't parabolic.", "Spin–orbit coupling splits a degenerate valence top, and can make the holes' density-of-states mass lighter.", "Values are capped at 50 mₑ. A heavier mass is only rough, and the interpolation's noise can make it far too light.", "The remaining notes are on the crystal's structure and ground state.", "In a crystal of molecules, the gap in r²SCAN+rVV10 was typically 35 to 45% narrower than by G₀W₀ in our tests."], "structure": {"cell": {"a": 8.684, "c": 10.849}, "sites": [["N", "4d", 0, 0.5, 0.25], ["H", "16k", 0.0167, 0.67, 0.387], ["H", "16k", 0.0664, 0.6635, 0.1171], ["H", "16k", 0.119, 0.2914, 0.268], ["Pd", "2a", 0, 0, 0], ["C", "16k", 0.0727, 0.3794, 0.3288], ["Cl", "4e", 0, 0, 0.2128], ["Cl", "4f", 0.1896, 0.1896, 0]], "relaxed_in": "r²SCAN+rVV10", "starting_structure": "a measured one from the Crystallography Open Database"}, "values": {"electron_mass_mₑ": 5.1, "electron_masses_by_direction_mₑ": {"in the ab plane": 7.8, "along c": 3.1}, "electron_density_of_states_mass_mₑ": 4.1, "effective_density_of_conduction_states_at_300_K_per_cm3": 2e+20, "conduction_bottom_at": "Γ", "distance_to_the_next_conduction_band_eV": 0.0, "hole_mass_mₑ": "over 50", "hole_masses_by_direction_mₑ": {"in the ab plane": "over 50", "along c": "over 50"}, "hole_density_of_states_mass_mₑ": 31, "effective_density_of_valence_states_at_300_K_per_cm3": 4.4e+21, "valence_top_at": "M", "distance_to_the_next_valence_band_eV": 0.0}, "ground_state": {"method": "r²SCAN+rVV10", "program": "dft", "energy_above_hull_meV_per_atom": 102, "magnetic_order": "none"}, "notes_on_the_results": {"notes": ["The valence band comes within 0.02 eV of its top at Γ too.", "Holes, whose edge lies at M: 8500 mₑ in the ab plane and 2200 along c, with a harmonic mean of 4400. Their band comes within 0.02 eV of that edge at Γ, where the gap counts as direct. Their density-of-states mass, with all bands and valleys, is 31.4 mₑ. Two bands meet at the edge, to within 5 meV.", "The remaining notes are on the crystal's structure and ground state.", "Its volume ends 8% smaller than in the measured structure from which it began. The calculation leaves out thermal and zero-point expansion."], "on_the_method": {"known_error": "We have no test on crystals of molecules or on bands as narrow as its electrons' and holes', whose masses depend strongly on the functional, and whose real carriers often hop as small polarons."}}, "run_times": {"this_property": ["r²SCAN+rVV10 single point with band energies, 5 runs (78 atoms, 3×3×3 k-mesh): from 14 s (bands at 27 k-points) to 3.4 min (bands at 320 k-points) on 16 vCPUs, summing to 6.2 min.", "BoltzTraP2, band interpolation and Boltzmann transport (78 atoms, 10 bands, 84 irreducible k-points): 3 s on 4 vCPUs (AMD EPYC).", "Together these used 99 vCPU-minutes."]}}